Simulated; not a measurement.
{"formula": "FeNi6Al3", "space_group": "P2_1/m", "property": "relaxed structure and formation energy", "method": {"name": "r²SCAN", "program": "dft", "known_error": "On magnetic metals in our tests, it missed measured formation enthalpies by 0.08 eV per atom and volumes by 2% on average. Its competing phases and elements may have used any of our builds. Put on one zero, their energies agreed within 0.13 meV per atom in nine of ten, but about one magnetic run in fifty ended in another state."}, "notes": ["A learned potential took the relaxation's first steps, and DFT finished it. No distortion of lower symmetry was looked for, except any that an order of spins or orbitals brings, so the crystal may be unstable against one.", "The hull is built from a list of measured and predicted phases of these elements, in the same method. Most of those were relaxed by a learned potential and then loosely by DFT, which in a few left the potential's cell as it was.", "In our tests the cohesive energies of 22 transition metals missed by 0.4 eV per atom on average, and a compound carries its elements' errors in proportion.", "The states at the Fermi level are averaged over about 0.1 eV.", "A label such as Ni1 counts that element's sites, in the structure's order.", "The formation energy is relative to ferromagnetic bcc Fe, ferromagnetic fcc Ni and fcc Al.", "Our list of phases has no other structure of this formula, so none was compared.", "r²SCAN puts the magnetic metals Cr, Fe and Co too low in energy beside many of their compounds, so one that has been made can seem unstable, most of all where that element is among its competing phases. In our tests, the formation energies of CoSb, Co₂P, Zr₂Co, HfCo₂, FeGe, FeSi and Cr₃Si lay about 0.1 to 0.2 eV per atom above measured ones, but those of Pt's alloys with Cr or Fe (CrPt₃, FePt, FePt₃ and Fe₃Pt) lay about as far below.", "r²SCAN can give a metal moments that are too large, or that the real one lacks, and can choose the wrong order."], "caution": "Some of these results are doubtful; see the notes after them.", "values": {"formation_energy_eV_per_atom": -0.4, "energy_above_hull_meV_per_atom": 68, "cohesive_energy_eV_per_atom": 4.74, "band_gap_eV": 0.0, "states_at_fermi_level_per_eV_per_atom": 0.59, "unenhanced_sommerfeld_coefficient_mJ_per_K2_per_mol_of_atoms": 1.39, "density_g_per_cm3": 7.11, "volume_Å3_per_atom": 11.43, "magnetic_order": "ferromagnetic", "kind_of_order_is_decided_in_this_method": false, "net_moment_μB_per_formula_unit": 4.57, "dimensions_of_bonding": 3, "is_polar": false, "nearest_neighbours_Å": {"Fe–Ni": 2.38, "Ni–Al": 2.41, "Ni–Ni": 2.48}, "neighbours": {"Fe": "8 Ni at 2.38 to 2.51 Å, 2 Al at 2.65 and 2.69 Å and 2 Fe at 2.72 Å [anticuboctahedron]", "Ni1": "7 Al at 2.44 to 2.58 Å and 5 Ni at 2.51 to 2.65 Å [anticuboctahedron]", "Ni2": "1 Fe at 2.38 Å, 4 Al (1 at 2.41, 2 at 2.45 and 1 at 2.49 Å) and 7 Ni at 2.48 to 2.63 Å [anticuboctahedron]", "Ni3": "8 Ni at 2.48 to 2.54 Å and 4 Al (1 at 2.50, 1 at 2.56 and 2 at 2.62 Å) [anticuboctahedron]", "Ni4": "1 Fe at 2.42 Å, 5 Al at 2.44 to 2.55 Å and 6 Ni at 2.48 to 2.68 Å [anticuboctahedron]", "Ni5 and Ni6": "3 Fe at 2.44 to 2.51 Å, 4 Al at 2.45 to 2.58 Å and 5 Ni at 2.53 to 2.68 Å [anticuboctahedron]", "Al1": "9 Ni at 2.44 to 2.58 Å, 1 Fe at 2.69 Å and 2 Al at 2.72 Å [anticuboctahedron]", "Al2": "11 Ni at 2.45 to 2.62 Å and 1 Al at 2.72 Å [anticuboctahedron]", "Al3": "8 Ni at 2.41 to 2.55 Å, 1 Fe at 2.65 Å and 3 Al at 2.72 Å [anticuboctahedron]"}, "lowest_mixture_of_other_formulas": [{"formula": "Ni5Al3", "space_group": "Cmmm", "share_of_atoms": 0.8, "formation_energy_eV_per_atom": -0.559, "structure_is_from": "the Materials Project"}, {"formula": "FeNi", "space_group": "P4/mmm", "share_of_atoms": 0.2, "formation_energy_eV_per_atom": -0.105, "structure_is_from": "the Materials Project"}], "energy_above_that_mixture_meV_per_atom": 68}, "structure": {"cell": {"a": 6.767, "b": 4.105, "c": 8.918, "beta": 112.7}, "sites": [["Fe", "2e", 0.1275, 0.25, 0.0825], ["Ni", "2e", 0.1171, 0.25, 0.5772], ["Ni", "2e", 0.3076, 0.25, 0.3709], ["Ni", "2e", 0.5188, 0.25, 0.6763], ["Ni", "2e", 0.5151, 0.25, 0.1799], ["Ni", "2e", 0.7268, 0.25, 0.9808], ["Ni", "2e", 0.9233, 0.25, 0.7845], ["Al", "2e", 0.335, 0.25, 0.8794], ["Al", "2e", 0.7058, 0.25, 0.4831], ["Al", "2e", 0.9224, 0.25, 0.2825]], "relaxed_in": "r²SCAN", "before_relaxation": {"source": "a calculated one from the Alexandria database", "space_group": "P2_1/m", "cell": {"a": 6.802, "b": 4.124, "c": 8.912, "beta": 110.98}, "sites": [["Fe", "2e", 0.1098, 0.25, 0.0697], ["Ni", "2e", 0.1102, 0.25, 0.5747], ["Ni", "2e", 0.3055, 0.25, 0.3666], ["Ni", "2e", 0.5097, 0.25, 0.6728], ["Ni", "2e", 0.5125, 0.25, 0.1767], ["Ni", "2e", 0.7131, 0.25, 0.9727], ["Ni", "2e", 0.9091, 0.25, 0.7757], ["Al", "2e", 0.3249, 0.25, 0.878], ["Al", "2e", 0.6996, 0.25, 0.4789], ["Al", "2e", 0.9225, 0.25, 0.2763]]}}, "notes_on_the_results": {"notes": ["The magnetic order is undecided, since the lowest states are too close to rank with confidence."]}, "run_times": {"relaxation_and_ground_state": ["The learned potential PET-OMat, first guess at the structure, which DFT may not use (20 atoms): 11 s on 4 vCPUs (AMD EPYC).", "r²SCAN single point (20 atoms, 50 k-points, spin-polarised): 62 s on 4 vCPUs (Intel Xeon).", "r²SCAN single point, 21 runs: from 11 s (20 atoms, 200 k-points, light settings) to 9.8 min (80 atoms, 72 k-points, spin-polarised, light settings) on 16 vCPUs (Intel Xeon), summing to 28 min.", "r²SCAN relaxation, 3 runs (spin-polarised): from 60 s (20 atoms, 180 k-points, 7 steps) to 2.4 min (20 atoms, 378 k-points, 5 steps) on 16 vCPUs (Intel Xeon), summing to 4.6 min.", "r²SCAN single point with band energies, 2 runs (20 atoms, 384 k-points, spin-polarised): 80 s (bands at 148 k-points) and 2.1 min (bands at 147 k-points) on 16 vCPUs (Intel Xeon).", "Together these used 9.7 vCPU-hours."]}}